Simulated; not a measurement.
{"formula": "Al7BN8", "space_group": "Cm", "property": "a dopant's or impurity's charge states, levels and formation energy", "of": {"defect": "interstitial K"}, "series": ["Guests between the atoms in Al7BN8 (Cm)", "K between the atoms in different crystals"], "results": {"r²SCAN": {"method": {"name": "r²SCAN supercell at one k-point, searched from several starting structures in PBEsol, with more supplied afterwards, corrected for its size, and set against HSE06's band edges, with the energies of the states that are stable or nearly so from a larger supercell of 240 atoms", "program": "VASP 6.6.1 for the supercells and the alignment of the band edges, and our DFT code for the host's permittivities, gap in HSE06 and competing phases, with our own scripts for the search, the relaxations and the size correction", "known_error": "As it's run here, against 10 measured levels of interstitials (all in Si or Ge), this method was 0.08 eV off on average, or 7% of the gap (18% at worst), where guessing mid-gap is 27% off. Any that it didn't find in the gap (2) count as at its edge. That passed our mark. The tests of the method as it's run here weren't blind: the calculation, and our rules for which values count, were refined after results on those cases had been seen, though nothing was fitted to them. Formation energies were checked only for 8 interstitial 3d metals in Si, and were 0.43 eV (16%) from measured ones on average, and mostly too low.", "formation_energies": "They are VASP's, all lowered by 0.04 eV, which is our DFT code's difference from it on single points at a charge of +1, each with its own elements. That is because VASP's PAW files here are lighter."}, "values": {"host_band_gap_in_HSE06_eV": 5.08, "stable_charges": [2, 1, 0], "further_charges_may_be_stable": true, "transition_levels": [{"charges": "+2/+1", "above_valence_band_eV": 0.8, "below_conduction_band_eV": 4.28}, {"charges": "+1/0", "above_valence_band_eV": 3.9, "below_conduction_band_eV": 1.18}], "formation_energy_with_fermi_level_at_valence_band_top_eV": {"+2": 0.38, "+1": 1.18, "0": 5.08}, "formation_energy_with_fermi_level_in_mid_gap_eV": 3.72, "growth_for_these_energies": {"favours_the_defect": "most", "chemical_potentials_from_elements_at_0_K_eV": {"K": 0.0}, "in_equilibrium_with": ["elemental K"]}, "unpaired_electrons": {"+2": 1, "+1": 0, "0": 1}, "capture_of_a_carrier": {"charge_before": 0, "captures": "hole", "zero_phonon_line_eV": 3.9, "relaxation_energy_eV": 1.24, "mean_phonon_energy_meV": 91, "huang_rhys_factor": 13.6, "classical_barrier_to_nonradiative_capture_eV": 1.42, "emission_peak_if_radiative_eV": 2.66, "emission_width_at_300_K_eV": 0.82}}, "bader_charges": {"method": "Bader's partition of r²SCAN's density in our DFT code, on VASP's structures and spins, in units of e. They are usually much smaller than formal charges.", "doubt": "For this defect, or for many in silicon, our DFT code warned of the partition, or left some electrons in basins without a nucleus. So all these charges may be far off.", "by_the_cell's_charge": {"+3": {"guest": 0.75, "nearest_neighbours": [{"element": "N", "count": 5, "mean_charge": -2.19, "in_the_perfect_crystal": -2.43}]}, "+2": {"guest": 0.74, "nearest_neighbours": [{"element": "N", "count": 5, "mean_charge": -2.32, "in_the_perfect_crystal": -2.43}]}, "+1": {"guest": 0.72, "nearest_neighbours": [{"element": "N", "count": 5, "mean_charge": -2.43, "in_the_perfect_crystal": -2.43}]}, "0": {"guest": 0.71, "nearest_neighbours": [{"element": "N", "count": 5, "mean_charge": -2.44, "in_the_perfect_crystal": -2.43}]}, "−1": {"guest": 0.7, "nearest_neighbours": [{"element": "N", "count": 5, "mean_charge": -2.44, "in_the_perfect_crystal": -2.43}]}, "−3": {"guest": 0.68, "nearest_neighbours": [{"element": "Al", "count": 3, "mean_charge": 2.49, "in_the_perfect_crystal": 2.5}, {"element": "B", "count": 1, "mean_charge": 0.57, "in_the_perfect_crystal": 2.16}, {"element": "N", "count": 4, "mean_charge": -2.42, "in_the_perfect_crystal": -2.41}]}}}, "second_code": {"method": "Our DFT code repeated the stable states in r²SCAN as single points on VASP's structures and spins, with its own PAW files and its own energies of the elements. It then searched each for a lower electronic state, with the spin free and the atoms held. The structures, the band edges, any change in a larger supercell and any hydrogen-like estimate are taken from the first calculation, so those aren't checked.", "levels_above_valence_band": {"(+2/+1)": {"VASP_eV": 0.8, "dft_eV": 0.77, "difference_as_percent_of_the_gap": -0.6}, "(+1/0)": {"VASP_eV": 3.9, "dft_eV": 3.91, "difference_as_percent_of_the_gap": 0.2}}, "formation_energy_from_the_elements_in_mid_gap": {"VASP_eV": 3.77, "dft_eV": 3.72, "difference_as_percent": -1.2}, "search_by_charge": {"+3": "It found no state more than 0.05 eV lower.", "+2": "It found no state more than 0.05 eV lower.", "+1": "It found no state more than 0.05 eV lower.", "0": "It found no state more than 0.05 eV lower.", "−1": "It found no state more than 0.05 eV lower.", "−3": "It found no state more than 0.05 eV lower."}}, "g0w0": {"method": "Our DFT code ran G₀W₀ from r²SCAN, without spin–orbit coupling, on the host's own cell, with a k-mesh of 3×3×3, and on the defect's closed shells, with the supercell's 96 sites and one k-point. A closed shell's quasiparticle gives the level with the atoms held, and our own code corrects that for the cell's size, taking its charge as a point. VASP's energy of the relaxation that follows is added where an electron leaves, and subtracted where one arrives. A level that takes several electrons at once is the mean of its steps. These levels weren't converged in the cell's size or checked against measurements, and a d or f level can depend strongly on the functional from which G₀W₀ starts.", "host's_gap_eV": 5.84, "levels": {"(+2/+1)": {"r²SCAN's_level_as_percent_of_HSE06's_gap": 16, "G₀W₀'s_level_above_its_valence_band_eV": 0.62, "as_percent_of_its_gap": 11, "steps": [{"from_charge": 1, "to_charge": 2, "G₀W₀'s_level_with_the_atoms_held_eV": 0.36, "r²SCAN's_relaxation_energy_eV": 0.53, "change_in_a_larger_supercell_eV": -0.28}]}, "(+1/0)": {"r²SCAN's_level_as_percent_of_HSE06's_gap": 77, "G₀W₀'s_level_above_its_valence_band_eV": 4.41, "as_percent_of_its_gap": 76, "steps": [{"from_charge": 1, "to_charge": 0, "G₀W₀'s_level_with_the_atoms_held_eV": 5.56, "r²SCAN's_relaxation_energy_eV": 1.04, "change_in_a_larger_supercell_eV": -0.1}]}}}}, "HSE06": {"method": {"name": "HSE06 supercell at one k-point, with the atoms relaxed from where r²SCAN left them after a search in PBEsol, and from the structures that were supplied afterwards, and corrected for its size, with r²SCAN's changes of energy in a larger supercell of 240 atoms", "program": "Our DFT code, after the semilocal runs in VASP 6.6.1, with our own scripts for the search, the relaxations and the size correction", "known_error": "As it's run here, against 9 measured levels of interstitials (all in Si or Ge), this method was 0.13 eV off on average, or 12% of the gap (28% at worst), where guessing mid-gap is 26% off. Any that it didn't find in the gap (2) count as at its edge. That missed our pass mark, since it lacked over a fifth of the levels. It gave no value for 1 more. The tests of the method as it's run here weren't blind: the calculation, and our rules for which values count, were refined after results on those cases had been seen, though nothing was fitted to them."}, "values": {"host_band_gap_eV": 5.04, "stable_charges": [2, 1, 0], "further_charges_may_be_stable": true, "transition_levels": [{"charges": "+2/+1", "above_valence_band_eV": 0.56, "below_conduction_band_eV": 4.49}, {"charges": "+1/0", "above_valence_band_eV": 3.91, "below_conduction_band_eV": 1.13}], "capture_of_a_carrier": {"charge_before": 0, "captures": "hole", "zero_phonon_line_eV": 3.91, "relaxation_energy_eV": 1.32, "mean_phonon_energy_meV": 95, "huang_rhys_factor": 13.9, "classical_barrier_to_nonradiative_capture_eV": 1.27, "emission_peak_if_radiative_eV": 2.59, "emission_width_at_300_K_eV": 0.86}}}, "DD-RSH-CAM": {"method": {"name": "DD-RSH-CAM supercell at one k-point, with the atoms relaxed from where r²SCAN left them after a search in PBEsol, and from the structures that were supplied afterwards, and corrected for its size, with r²SCAN's changes of energy in a larger supercell of 240 atoms", "program": "Our DFT code, after the semilocal runs in VASP 6.6.1, with our own scripts for the search, the relaxations and the size correction", "known_error": "As it's run here, against 9 measured levels of interstitials (all in Si or Ge), this method was 0.23 eV off on average, or 20% of the gap (54% at worst), and mostly too high, where guessing mid-gap is 26% off. Any that it didn't find in the gap (2) count as at its edge. That missed our pass mark, since it lacked over a fifth of the levels. It gave no value for 1 more. The tests of the method as it's run here weren't blind: the calculation, and our rules for which values count, were refined after results on those cases had been seen, though nothing was fitted to them."}, "values": {"host_band_gap_eV": 5.89, "stable_charges": [2, 1, 0], "further_charges_may_be_stable": true, "transition_levels": [{"charges": "+2/+1", "above_valence_band_eV": 1.21, "below_conduction_band_eV": 4.69}, {"charges": "+1/0", "above_valence_band_eV": 4.55, "below_conduction_band_eV": 1.34}], "capture_of_a_carrier": {"charge_before": 0, "captures": "hole", "zero_phonon_line_eV": 4.55, "relaxation_energy_eV": 1.37, "mean_phonon_energy_meV": 97, "huang_rhys_factor": 14.1, "classical_barrier_to_nonradiative_capture_eV": 1.84, "emission_peak_if_radiative_eV": 3.18, "emission_width_at_300_K_eV": 0.88}}}}, "agreement": "The functionals r²SCAN, HSE06 and DD-RSH-CAM agree that this defect can turn positive (a donor level), and that it is stable at a charge of +2, +1 and 0. A level counts here however deep it is, and needn't dope the crystal. Further charges may be stable in each. Of the levels that can be compared, (+2/+1) differs most: r²SCAN, HSE06 and DD-RSH-CAM put it 16%, 11% and 21% of the way up their gaps, and differ by 10% of the gap. These results aren't independent: they share the structures that were supplied, the hybrids otherwise start from r²SCAN's structures and spins, or from each other's, and try no other charge, and r²SCAN takes HSE06's band edges.", "formation_energy_from_the_elements_in_mid_gap": {"about": "The guest comes from its element at 0 K, and any atom that it replaces returns to its own, so no compound limits their chemical potentials. The Fermi level is in the middle of HSE06's gap, and each method has its own lowest charge there. The elements have r²SCAN's structures and magnetic orders in each method, but for weak moments and moves worth under 0.05 eV, and any change that r²SCAN found in a larger supercell is added in each. Unless it's noted otherwise, the r²SCAN and rev-vdW-DF2 values are VASP's, shifted by our DFT code's difference from it on single points in r²SCAN. The HSE06 value comes from the same code and supercells as its levels, with no dispersion forces. The rev-vdW-DF2 value comes from single points in VASP on r²SCAN's structures and spins, at each charge within 0.5 eV of the lowest in r²SCAN. HSE06's and rev-vdW-DF2's formation energies haven't been checked against measurements.", "r²SCAN": {"program": "VASP, shifted towards our DFT code", "charge": 1, "energy_eV": 3.72}, "HSE06": {"program": "our DFT code", "charge": 1, "energy_eV": 3.79, "by_charge_with_fermi_level_at_valence_band_top_eV": {"+2": 0.71, "+1": 1.27, "0": 5.18}}, "rev-vdW-DF2": {"program": "VASP, shifted towards our DFT code", "charge": 1, "energy_eV": 4.32}, "agreement": {"on_the_sign": "they agree", "spread_eV": 0.6, "spread_as_percent_of_the_mean_size": 15}}, "explaining_quantities": {"about": "These are for the first supercell, and the charges that came out stable, except those whose energy is only an estimate. Each functional relaxes from the last one's structure, and stops once it's predicted to gain under 8 meV more (16 in r²SCAN, after its first step), so distances may be a few hundredths of an Å off its own minimum, or still the last one's. One k-point can split bonds that should be equal, by as much as 6% for a soft centre in a narrow gap, and so a splitting of that size doesn't show a real distortion. A guest's move off its site may be false too. Orbitals are Kohn–Sham ones at the supercell's one k-point, which misses the band edges, and count from that functional's own valence-band top with no correction for the cell's charge, so they aren't transition levels. The nearest atoms needn't all be bonded.", "host_band_edges_on_r²SCAN's_structure_with_the_mean_potentials_aligned": {"r²SCAN": {"valence_band_top_eV": 0.0, "conduction_band_bottom_eV": 4.35}, "HSE06": {"valence_band_top_eV": -0.65, "conduction_band_bottom_eV": 4.43}}, "host_static_permittivity_in_r²SCAN_principal_values": [8.9, 9.5, 9.6], "r²SCAN": {"moments_and_shares": "within VASP's atomic spheres", "by_charge": {"+3": {"is_settled": false, "nearest_atoms_Å": {"N": [2.38, 2.39, 2.39, 2.45, 2.87]}, "largest_move_of_a_host_atom_Å": 3.66, "the_cell's_moment_μB": 2, "moment_on_the_guest_μB": 0.08, "highest_filled_orbital": {"eV": 0.48, "percent_on_the_guest": 13}, "lowest_empty_orbital": {"eV": 0.74, "percent_on_the_guest": 9}}, "+2": {"nearest_atoms_Å": {"N": [2.37, 2.43, 2.44, 2.45, 2.89]}, "largest_move_of_a_host_atom_Å": 3.66, "the_cell's_moment_μB": 1, "moment_on_the_guest_μB": 0.05, "highest_filled_orbital": {"eV": 0.58, "percent_on_the_guest": 7}, "lowest_empty_orbital": {"eV": 1.19, "percent_on_the_guest": 11}}, "+1": {"nearest_atoms_Å": {"N": [2.42, 2.42, 2.46, 2.46, 2.89], "Al": [2.99, 2.99]}, "largest_move_of_a_host_atom_Å": 3.66, "the_cell's_moment_μB": 0, "highest_filled_orbital": {"eV": 0.76, "percent_on_the_guest": 8}, "lowest_empty_orbital": {"eV": 4.39, "percent_on_the_guest": 2}}, "0": {"nearest_atoms_Å": {"N": [2.4, 2.42, 2.45, 2.45, 2.88]}, "largest_move_of_a_host_atom_Å": 3.74, "the_cell's_moment_μB": 1, "moment_on_the_guest_μB": 0.0, "highest_filled_orbital": {"eV": 2.77, "percent_on_the_guest": 1}, "lowest_empty_orbital": {"eV": 4.53, "percent_on_the_guest": 1}}, "-1": {"is_settled": false, "nearest_atoms_Å": {"N": [2.38, 2.41, 2.44, 2.45, 2.85]}, "largest_move_of_a_host_atom_Å": 3.78, "the_cell's_moment_μB": 0, "highest_filled_orbital": {"eV": 2.9, "percent_on_the_guest": 1}, "lowest_empty_orbital": {"eV": 4.94, "percent_on_the_guest": 1}}, "-3": {"is_settled": false, "nearest_atoms_Å": {"N": [2.36, 2.38, 2.4, 2.41], "B": [2.59], "Al": [2.78, 2.8, 2.83]}, "largest_move_of_a_host_atom_Å": 2.05, "the_cell's_moment_μB": 0, "highest_filled_orbital": {"eV": 2.72, "percent_on_the_guest": 0}, "lowest_empty_orbital": {"eV": 4.85, "percent_on_the_guest": 1}}}}, "HSE06": {"moments_and_shares": "Hirshfeld's and Voronoi's, in our DFT code", "by_charge": {"+3": {"is_settled": false, "nearest_atoms_Å": {"N": [2.37, 2.38, 2.44, 2.46, 2.87]}, "largest_move_of_a_host_atom_Å": 3.66, "the_cell's_moment_μB": 2, "moment_on_the_guest_μB": 0.1, "highest_filled_orbital": {"eV": 0.44, "percent_on_the_guest": 4}, "lowest_empty_orbital": {"eV": 1.8, "percent_on_the_guest": 6}}, "+2": {"nearest_atoms_Å": {"N": [2.37, 2.43, 2.46, 2.46, 2.88]}, "largest_move_of_a_host_atom_Å": 3.66, "the_cell's_moment_μB": 1, "moment_on_the_guest_μB": 0.05, "highest_filled_orbital": {"eV": 0.53, "percent_on_the_guest": 4}, "lowest_empty_orbital": {"eV": 2.08, "percent_on_the_guest": 6}}, "+1": {"nearest_atoms_Å": {"N": [2.43, 2.43, 2.47, 2.47, 2.88], "Al": [2.99, 3.0]}, "largest_move_of_a_host_atom_Å": 3.67, "the_cell's_moment_μB": 0, "highest_filled_orbital": {"eV": 0.69, "percent_on_the_guest": 4}, "lowest_empty_orbital": {"eV": 5.16, "percent_on_the_guest": 1}}, "0": {"nearest_atoms_Å": {"N": [2.4, 2.43, 2.46, 2.47, 2.87]}, "largest_move_of_a_host_atom_Å": 3.74, "the_cell's_moment_μB": 1, "moment_on_the_guest_μB": 0.01, "highest_filled_orbital": {"eV": 2.98, "percent_on_the_guest": 0}, "lowest_empty_orbital": {"eV": 5.18, "percent_on_the_guest": 1}}, "-1": {"is_settled": false, "nearest_atoms_Å": {"N": [2.39, 2.42, 2.46, 2.46, 2.84]}, "largest_move_of_a_host_atom_Å": 3.79, "the_cell's_moment_μB": 0, "highest_filled_orbital": {"eV": 3.02, "percent_on_the_guest": 0}, "lowest_empty_orbital": {"eV": 5.65, "percent_on_the_guest": 0}}, "-3": {"is_settled": false, "nearest_atoms_Å": {"N": [2.38, 2.39, 2.41, 2.42], "B": [2.58], "Al": [2.78, 2.81, 2.83]}, "largest_move_of_a_host_atom_Å": 2.04, "the_cell's_moment_μB": 0, "highest_filled_orbital": {"eV": 2.88, "percent_on_the_guest": 0}, "lowest_empty_orbital": {"eV": 5.63, "percent_on_the_guest": 0}}}}, "DD-RSH-CAM": {"moments_and_shares": "Hirshfeld's and Voronoi's, in our DFT code", "by_charge": {"+3": {"is_settled": false, "nearest_atoms_Å": {"N": [2.38, 2.38, 2.44, 2.44, 2.87]}, "largest_move_of_a_host_atom_Å": 3.66, "the_cell's_moment_μB": 2, "moment_on_the_guest_μB": 0.1, "highest_filled_orbital": {"eV": 0.43, "percent_on_the_guest": 4}, "lowest_empty_orbital": {"eV": 3.08, "percent_on_the_guest": 6}}, "+2": {"nearest_atoms_Å": {"N": [2.36, 2.43, 2.46, 2.46, 2.87]}, "largest_move_of_a_host_atom_Å": 3.66, "the_cell's_moment_μB": 1, "moment_on_the_guest_μB": 0.05, "highest_filled_orbital": {"eV": 0.56, "percent_on_the_guest": 4}, "lowest_empty_orbital": {"eV": 3.39, "percent_on_the_guest": 6}}, "+1": {"nearest_atoms_Å": {"N": [2.43, 2.44, 2.47, 2.47, 2.88], "Al": [3.0, 3.0]}, "largest_move_of_a_host_atom_Å": 3.66, "the_cell's_moment_μB": 0, "highest_filled_orbital": {"eV": 0.72, "percent_on_the_guest": 4}, "lowest_empty_orbital": {"eV": 6.19, "percent_on_the_guest": 1}}, "0": {"nearest_atoms_Å": {"N": [2.4, 2.44, 2.47, 2.47, 2.87]}, "largest_move_of_a_host_atom_Å": 3.74, "the_cell's_moment_μB": 1, "moment_on_the_guest_μB": 0.01, "highest_filled_orbital": {"eV": 3.17, "percent_on_the_guest": 0}, "lowest_empty_orbital": {"eV": 6.21, "percent_on_the_guest": 1}}, "-1": {"is_settled": false, "nearest_atoms_Å": {"N": [2.38, 2.44, 2.46, 2.46, 2.84]}, "largest_move_of_a_host_atom_Å": 3.78, "the_cell's_moment_μB": 0, "highest_filled_orbital": {"eV": 3.23, "percent_on_the_guest": 0}, "lowest_empty_orbital": {"eV": 6.62, "percent_on_the_guest": 0}}, "-2": {"is_settled": false, "nearest_atoms_Å": {"N": [2.37, 2.44, 2.44, 2.46, 2.87]}, "largest_move_of_a_host_atom_Å": 3.79, "the_cell's_moment_μB": 1, "moment_on_the_guest_μB": 0.0, "highest_filled_orbital": {"eV": 3.74, "percent_on_the_guest": 0}, "lowest_empty_orbital": {"eV": 6.27, "percent_on_the_guest": 0}}, "-3": {"is_settled": false, "nearest_atoms_Å": {"N": [2.37, 2.39, 2.41, 2.42], "B": [2.58], "Al": [2.78, 2.81, 2.83]}, "largest_move_of_a_host_atom_Å": 2.05, "the_cell's_moment_μB": 0, "highest_filled_orbital": {"eV": 3.16, "percent_on_the_guest": 0}, "lowest_empty_orbital": {"eV": 6.61, "percent_on_the_guest": 0}}}}}, "structure": {"host": {"relaxed_in": "r²SCAN", "relaxed_by": "our DFT code", "cell": {"a": 9.766, "b": 6.092, "c": 7.183, "beta": 132.7}, "sites": [["Al", "2a", 0, 0, 0], ["Al", "2a", 0.0951, 0, 0.6771], ["Al", "2a", 0.5158, 0, 0.004], ["Al", "4b", 0.2637, 0.2519, 0.5113], ["Al", "4b", 0.3422, 0.2447, 0.1726], ["B", "2a", 0.5887, 0, 0.6741], ["N", "2a", 0.3234, 0, 0.0039], ["N", "2a", 0.4203, 0, 0.671], ["N", "2a", 0.7938, 0, 0.9766], ["N", "2a", 0.9055, 0, 0.6749], ["N", "4b", 0.0727, 0.2707, 0.5221], ["N", "4b", 0.1504, 0.2458, 0.1743]], "starting_structure": "an ordered model of a disordered alloy, made by putting other elements into a structure from the Materials Project or the Crystallography Open Database and relaxing it with the learned potential PET-OMat"}, "defect_in_r²SCAN": {"supercell_vectors_Å": [[9.766, 0.0, 0.005], [4.883, -9.137, 0.003], [-0.018, 0.0, -10.558]], "the_16_nearest_atoms_from_the_guest_by_charge_Å": {"+3, not settled": [["N", 0.74, 2.08, -0.91], ["N", -2.38, 0.0, 0.24], ["N", 0.74, -2.08, -0.91], ["N", 0.61, 0.0, 2.37], ["N", 2.87, -0.01, 0.19], ["Al", -0.06, -1.65, -2.48], ["Al", -0.06, 1.63, -2.5], ["Al", 2.52, -1.64, -0.69], ["Al", 2.54, 1.62, -0.69], ["Al", -2.63, -1.63, -0.64], ["Al", -2.63, 1.62, -0.64], ["Al", 2.49, -0.01, 1.99], ["N", 0.58, -0.01, -3.16], ["Al", -0.04, -3.24, 0.23], ["Al", -0.05, 3.25, 0.24], ["Al", -2.54, -0.01, 2.09]], "+2": [["N", -2.37, 0.01, 0.2], ["N", 0.63, 0.01, 2.34], ["N", 0.77, -2.11, -0.97], ["N", 0.77, 2.11, -0.97], ["N", 2.88, 0.01, 0.14], ["Al", -0.03, -1.64, -2.51], ["Al", -0.03, 1.65, -2.5], ["Al", 2.5, -1.63, -0.74], ["Al", 2.5, 1.64, -0.74], ["Al", -2.6, 1.64, -0.68], ["Al", -2.6, -1.62, -0.68], ["Al", 2.5, 0.0, 1.94], ["Al", -0.02, -3.22, 0.17], ["Al", -0.02, 3.23, 0.17], ["Al", -2.53, 0.0, 2.04], ["N", 0.6, 0.01, -3.2]], "+1": [["N", 0.6, 0.0, 2.34], ["N", -2.41, 0.0, 0.19], ["N", 0.73, 2.12, -0.99], ["N", 0.73, -2.13, -0.99], ["N", 2.88, 0.0, 0.15], ["Al", -0.1, 1.64, -2.5], ["Al", -0.1, -1.64, -2.5], ["Al", 2.47, -1.63, -0.73], ["Al", 2.47, 1.62, -0.74], ["Al", -2.65, 1.57, -0.65], ["Al", -2.65, -1.57, -0.65], ["Al", 2.49, 0.0, 1.94], ["Al", -0.09, 3.22, 0.16], ["Al", -0.09, -3.22, 0.16], ["N", 0.54, 0.0, -3.2], ["Al", -0.15, 1.68, 2.8]], "0": [["N", 0.58, 0.0, 2.32], ["N", -2.41, 0.0, 0.17], ["N", 0.72, -2.12, -1.0], ["N", 0.72, 2.12, -1.0], ["N", 2.88, 0.0, 0.16], ["Al", -0.1, 1.63, -2.52], ["Al", -0.1, -1.64, -2.52], ["Al", 2.46, -1.62, -0.74], ["Al", 2.46, 1.62, -0.74], ["Al", 2.46, 0.0, 1.98], ["Al", -2.66, 1.57, -0.66], ["Al", -2.66, -1.57, -0.66], ["Al", -0.09, 3.21, 0.16], ["Al", -0.09, -3.21, 0.16], ["Al", -2.61, 0.0, 1.96], ["Al", -0.16, 1.64, 2.82]], "-1, not settled": [["N", 0.53, 0.0, 2.32], ["N", -2.41, 0.0, 0.16], ["N", 0.7, 2.11, -1.01], ["N", 0.7, -2.11, -1.01], ["N", 2.84, 0.0, 0.19], ["Al", 2.44, 1.61, -0.73], ["Al", 2.44, -1.62, -0.73], ["Al", -0.12, 1.63, -2.54], ["Al", -0.11, -1.64, -2.54], ["Al", 2.41, 0.0, 2.06], ["Al", -2.67, 1.57, -0.67], ["Al", -2.68, -1.57, -0.67], ["Al", -0.11, 3.2, 0.15], ["Al", -0.11, -3.21, 0.15], ["Al", -2.61, 0.0, 1.94], ["Al", -0.18, 1.63, 2.83]], "-3, not settled": [["N", 1.1, 1.8, -1.06], ["N", -2.33, -0.44, 0.21], ["N", 0.81, -0.72, 2.14], ["N", 0.84, -2.21, -0.49], ["B", 1.23, -1.98, 1.13], ["Al", -2.44, 1.15, -0.67], ["Al", 0.23, 2.78, 0.2], ["Al", 0.23, 1.21, -2.54], ["N", -1.61, 2.54, 0.23], ["Al", 0.21, -2.02, -2.3], ["Al", 0.25, 0.98, 2.9], ["N", -1.66, 1.06, -2.39], ["Al", -2.36, -0.48, 2.03], ["Al", 2.83, 1.21, -0.75], ["Al", -2.42, -2.05, -0.62], ["N", 0.83, 2.52, 1.94]]}}}, "notes": {"on all the methods": ["Charges from +3 to −3 were calculated, in a supercell of 96 atoms whose images lie 9.8 Å apart. There, at one mean-value k-point, away from Γ, VASP relaxed 206 defect structures with PBEsol, and then, with r²SCAN, the best at each charge that the defect held. A relaxation stops, often at its first step in the second functional, once it is predicted to gain under 4 meV more in the first or 8 meV in the second (16 after its first step), and that gain is counted. One that runs out of steps may have up to 50 meV left. The size correction (after Kumagai and Oba) uses a static permittivity of 8.9 to 9.6 by axis. Of the structures in PBEsol, 120 began from random places, at charges of +1, 0, −1, −2 and −3. An earlier best structure at each such charge was also relaxed further in PBEsol, towards a tolerance of 0.2 meV. Where PBEsol left other forms near the best there, the lowest few were relaxed in r²SCAN too. Last, four in PBEsol began from the best structure of a nearby charge, which led to a lower state at a charge of 0. That stage, with its finds carried to nearby charges, lowered the first supercell's own state by 0.59 eV at +1, 0.34 eV at 0, 0.43 eV at −1, 0.64 eV at −2 and 0.91 eV at −3. After all that, six more structures were supplied, since other runs of ours suggested a lower state or a further stable charge. At +3, +2, +1, 0, −1 and −2 there were six that we had reached by relaxations, at this charge or others, from a starting structure with the guest in a host atom's place and that atom beside it. Each was relaxed in r²SCAN in the first supercell and, if it was sound there, in the larger one, which decides. That lowered r²SCAN's own state by 2.33 eV at +1, 1.11 eV at 0, 0.39 eV at −1 and 0.16 eV at −2. At +3 and +2 it gave the only state that the defect holds by itself in r²SCAN. This study's search in PBEsol hadn't reached +3 and +2. Each form that we had reached so was also tried in PBEsol at any nearby charge where it seemed promising, and only the best were supplied.", "But for what was supplied, only its likeliest places and some random ones were calculated, so a lower one may have been missed.", "A guest that takes a host atom's site, and leaves that atom between the others, can count as this defect too, but the search often misses such forms. The values aren't compared with those of the two as separate defects, which may cost less.", "Only the nearest neighbours are listed, so longer bonds may be left out.", "Every value leaves out spin–orbit coupling, which in r²SCAN hardly changes the host's gap.", "The host was relaxed with its symmetry kept. On a coarser k-mesh that both codes took, VASP's gap with the supercell's PAW files differs from our DFT code's in HSE06 by −0.005 eV (−0.1%), and in DD-RSH-CAM by −0.019 eV (−0.3%).", "DD-RSH-CAM's share of exact exchange comes from the electronic permittivity in r²SCAN, and wasn't made self-consistent. Fitted to the screening in the random-phase approximation on r²SCAN's bands, its inverse range is 1.45 Å⁻¹.", "The search can still miss a lower structure. In 91 settled defects of a random sample, twelve further random starting structures at each charge that they held lowered the least energy at some Fermi level by over 0.1 eV in 11, in r²SCAN's first supercell. The median of those falls was 0.4 eV (17% of the gap), and the largest 1.9 eV. Counting unstable charges too, 27 of 424 states fell by over 0.1 eV. This record's search had one more round than was tested there, and how often that still misses a structure wasn't measured.", "At a charge of 0 and −1, the search's last stage replaced its earlier state, for a gain of under 0.5 eV. That earlier state could still be the lower in a larger supercell or a hybrid.", "To scale any error here, 0.1 eV is 2% of this crystal's gap in HSE06. The tests and other runs of ours that the methods' notes cite mostly used earlier builds of the programs."], "on r²SCAN": ["Aligned by the mean electrostatic potential, HSE06's valence-band top lies 0.65 eV below r²SCAN's, and its conduction-band bottom 0.08 eV above r²SCAN's, whose gap is 4.35 eV with the supercell's settings. Unless it is said below, a deep level stays put while those edges move, so its depth changes by that edge's shift.", "With r²SCAN, VASP also relaxed the states that are stable or nearly so in a larger supercell, of 240 atoms whose images lie 14.4 Å apart, and corrected them likewise. That changed their energies by 0.00 eV at +3, +0.06 eV at +2, −0.22 eV at +1, −0.32 eV at 0, −0.40 eV at −1 and −0.51 eV at −2. One more state was run in that cell, but at a charge of −3, not every run there finished and came to rest, so its energy is less sure. The results include those changes, while the structures and the relaxation that follows a capture are the first cell's. Any other charge takes the change of the nearest one that was repeated. Counting from the valence-band top, the first cell alone gave (+3/+2) at 0.49 eV; (+2/+1) at 1.08 eV; (+1/0) at 4.00 eV; (0/−1) at 4.42 eV. Not all of that is settled. A still larger cell might move (+2/+1), (−1/−3) and the formation energy by up to as much again, either way.", "At a charge of +1, it has 5 N at 2.42 to 2.89 Å, and one B atom has moved 3.7 Å away from it. At a charge of 0, with one unpaired electron and 53% of the atoms' spin on one B, it has 5 N at 2.40 to 2.88 Å, and one B atom has moved 3.7 Å away from it. At a charge of +2, with one unpaired electron and 62% of the atoms' spin on one N, it has 5 N at 2.37 to 2.89 Å, and one B atom has moved 3.7 Å away from it. At a charge of −1, it has 5 N at 2.38 to 2.85 Å, and one B atom has moved 3.8 Å away from it. At a charge of +3, with two unpaired electrons and 54% of the atoms' spin on two N, it has 5 N at 2.38 to 2.87 Å, and one B atom has moved 3.7 Å away from it.", "At a charge of 0 the defect can capture a hole from the valence-band top, which frees 3.90 eV. The atoms then move, by 1.2 amu^½ Å in mass-weighted distance, and give 1.24 eV to phonons, so the emission peaks at 2.66 eV. Of that relaxation, 0.18 eV is the correction for the cell's size, mostly for the ions' polarisation beyond it. The motion and its forces are only those within the cell. By the forces that set off that motion, the phonons' mean energy is 91 meV, and so the Huang–Rhys factor is 14. That makes the band 0.79 eV wide at half its height in the cold, and 0.82 eV at 300 K. The two states' parabolas cross 1.4 eV up, which is the classical barrier to capture without light. Any error in HSE06's gap passes into these energies. Stiff modes rule the phonons' mean energy, so the Huang–Rhys factor is a lower bound. In our tests of an earlier version of this method in GaN, emission peaks were 0.15 to 0.9 eV too low, or 4 to 26% of its gap.", "At a charge of −1 or −3 the defect has more electrons than its kind usually holds. The extra electrons may be trapped on the host's atoms beside it, and no run shows whether they would be lower if trapped far away. The study stops at a charge of +3, though the defect may have more electrons to lose. So a level may be missing, and the formation energy too high where the Fermi level is low.", "At a charge of +3 the last hole lies on the host, is repelled by the defect, and is bound by less than the valence-band top moves from r²SCAN to HSE06, so that charge isn't counted. A charge more negative than 0 would be unusual for this defect, and isn't counted. Whether a charge more positive than +2 is stable isn't known, since that turns on an energy that this method can't give. Whether a charge more negative than 0 is stable isn't known, since that turns on an energy that this method can't give.", "These numbers aren't settled, and are only for information. With the Fermi level at the valence-band top, the formation energy came out at −0.17 eV at a charge of +3, 9.42 eV at −1, 14.62 eV at −2 and 19.56 eV at −3. Counted from the valence-band top, the runs put the level (+3/+2) at 0.55 eV, the level (0/−1) at 4.34 eV and the level (−1/−3) at 5.07 eV.", "HSE06 often makes so wide a gap too narrow, by a few tenths of an eV or, in the widest, by over 2 eV, so levels may lie further from one edge or both than is given, and one just inside the true gap may be missed. The edges' error also passes into the formation energies of charged states, and of those with a shallow or localised carrier.", "The chemical potentials rest on energies at 0 K in r²SCAN, by our DFT code, of the elements, the host and any competing phases, each relaxed within its symmetry and searched for lower magnetic states in small cells. Those phases were picked from lists of known and predicted crystals by earlier calculations and learned potentials' estimates, so one may have been missed. Unmeasured cells that seem to be only the host with a little of the guest weren't counted.", "At a charge of +3, +2, +1, 0, −1 and −3 it has in effect taken one B's site in the first supercell, so the atom without a site is the host's."], "on HSE06": ["Our DFT code then relaxed the perfect cell and eleven of the defect's structures in HSE06, on the same lattice. The perfect cell's atoms moved by up to 0.01 Å, which gained 0.01 eV, and the defect's structures were given the same moves beforehand. The valence-band top and the gap of 5.04 eV are HSE06's by our DFT code for the crystal's own cell, whose atoms were relaxed likewise, but on a k-mesh and with its symmetry kept. That narrowed the gap by 0.04 eV.", "The study in r²SCAN has these doubts. At a charge of +3 the last hole lies on the host, is repelled by the defect, and is bound by less than the valence-band top moves from r²SCAN to HSE06, so that charge isn't counted. A charge more negative than 0 would be unusual for this defect, and isn't counted. Whether a charge more positive than +2 is stable isn't known, since that turns on an energy that this method can't give. Whether a charge more negative than 0 is stable isn't known, since that turns on an energy that this method can't give. The hybrid started only from what was supplied, and from that study's structures, so a level beside a charge of −1 isn't settled here either.", "A charge of +3 isn't counted, since in r²SCAN the last carrier at +3 lies on the host, and is repelled by the defect.", "At each structure's end our DFT code searched for a lower electronic state, with the net spin free. The atoms were held in that search, so it can miss a state that is lower only once they have moved. For the states that count it found none more than 0.03 eV lower.", "Last, this hybrid relaxed the defect straight from each supplied structure. At +3, +2, +1, 0, −1 and −2 that gave the state that counts, whose gain on relaxing is from there.", "With r²SCAN, VASP also relaxed the states that are stable or nearly so in a larger supercell, of 240 atoms whose images lie 14.4 Å apart, and corrected them likewise. That changed their energies by 0.00 eV at +3, +0.06 eV at +2, −0.22 eV at +1, −0.32 eV at 0, −0.40 eV at −1 and −0.51 eV at −2. One more state was run in that cell, but at a charge of −3, not every run there finished and came to rest, so its energy is less sure. HSE06 wasn't run in that cell, and its energies at those charges are given the same changes. A still larger cell might move a level by up to as much again, either way. Any other charge takes the change of the nearest one that was repeated.", "As the Fermi level rises through the gap, the defect's charge seems to go from +3 to +2, then +1, then 0, then −1, then −3. (+3/+2) isn't settled, and came out 0.32 eV above the valence-band top and 4.72 eV below the conduction-band bottom. (+2/+1) lies 0.56 eV above the valence-band top and 4.49 eV below the conduction-band bottom. (+1/0) lies 3.91 eV above the valence-band top and 1.13 eV below the conduction-band bottom. (0/−1) isn't settled, and came out 4.18 eV above the valence-band top and 0.86 eV below the conduction-band bottom. (−1/−3) isn't settled, and came out 4.90 eV above the valence-band top and 0.14 eV below the conduction-band bottom. It takes more than one electron at once (negative U), and there the charge −2 lies 0.16 eV higher.", "Counting from the valence-band top, the study from r²SCAN's energies, in HSE06's gap of 5.08 eV on r²SCAN's structure, has (+3/+2) at 0.55 eV; (+2/+1) at 0.80 eV; (+1/0) at 3.90 eV; (0/−1) at 4.34 eV; (−1/−3) at 5.07 eV. Not all of that study's levels are settled.", "At a charge of +1, it has 5 N at 2.43 to 2.88 Å, and one B atom has moved 3.7 Å away from it. At a charge of +2, with one unpaired electron and 64% of the atoms' spin on one N, it has 5 N at 2.37 to 2.88 Å, and one B atom has moved 3.7 Å away from it. At a charge of 0, with one unpaired electron, it has 5 N at 2.40 to 2.87 Å, and one B atom has moved 3.7 Å away from it. At a charge of +3, with two unpaired electrons and 66% of the atoms' spin on two N, it has 5 N at 2.37 to 2.87 Å, and one B atom has moved 3.7 Å away from it. At a charge of −1, it has 5 N at 2.39 to 2.84 Å, and one B atom has moved 3.8 Å away from it.", "The defect's own relaxation in HSE06 gained 0.18 eV at +3, 0.02 eV at +2, 0.02 eV at +1, 0.02 eV at 0, 0.02 eV at −1, 0.02 eV at −2 and 0.03 eV at −3.", "At a charge of 0 the defect can capture a hole from the valence-band top, which frees 3.91 eV. The atoms then move, by 1.2 amu^½ Å in mass-weighted distance, and give 1.32 eV to phonons, so the emission peaks at 2.59 eV. Of that relaxation, 0.18 eV is the correction for the cell's size, mostly for the ions' polarisation beyond it. The motion and its forces are only those within the cell. By the forces that set off that motion, the phonons' mean energy is 95 meV, and so the Huang–Rhys factor is 14. That makes the band 0.83 eV wide at half its height in the cold, and 0.86 eV at 300 K. The two states' parabolas cross 1.3 eV up, which is the classical barrier to capture without light. Any error in HSE06's gap passes into these energies. Stiff modes rule the phonons' mean energy, so the Huang–Rhys factor is a lower bound. This hybrid's light, as it's calculated here, wasn't checked against measurement.", "That near the conduction-band bottom, and at so high a charge, (−1/−3) may not lie in the gap at all, given the error of the correction for the cell's size. At a charge of −1 or −3 the defect has more electrons than its kind usually holds. The extra electrons may be trapped on the host's atoms beside it, and no run shows whether they would be lower if trapped far away. The study stops at a charge of +3, though the defect may have more electrons to lose. So a level may be missing where the Fermi level is low.", "HSE06 often makes so wide a gap too narrow, by a few tenths of an eV or, in the widest, by over 2 eV, so levels may lie further from one edge or both than is given, and one just inside the true gap may be missed.", "The search can miss holes that are trapped on separate anions, and the hybrid was given a further start for them only where its notes say so, on one choice of atoms. So a state with several holes may lie lower than any here, by some tenths of an eV or more, which would move or add levels on the valence band's side.", "At a charge of +3, +2, +1, 0, −1 and −3 it has in effect taken one B's site in the first supercell, so the atom without a site is the host's."], "on DD-RSH-CAM": ["Our DFT code then relaxed the perfect cell and eleven of the defect's structures in DD-RSH-CAM, on the same lattice. The perfect cell's atoms hardly moved. The valence-band top and the gap of 5.89 eV are DD-RSH-CAM's by our DFT code for the crystal's own cell, whose atoms were relaxed likewise, but on a k-mesh and with its symmetry kept. That hardly changed the gap. DD-RSH-CAM's share of exact exchange falls from 100% at short range to 23% at long range, which is the inverse of the crystal's electronic permittivity, and is half way between at 0.3 Å.", "The study in r²SCAN has these doubts. At a charge of +3 the last hole lies on the host, is repelled by the defect, and is bound by less than the valence-band top moves from r²SCAN to HSE06, so that charge isn't counted. A charge more negative than 0 would be unusual for this defect, and isn't counted. Whether a charge more positive than +2 is stable isn't known, since that turns on an energy that this method can't give. Whether a charge more negative than 0 is stable isn't known, since that turns on an energy that this method can't give. The hybrid started only from what was supplied, and from that study's structures, so a level beside a charge of −1 isn't settled here either.", "A charge of +3 isn't counted, since in r²SCAN the last carrier at +3 lies on the host, and is repelled by the defect.", "At each structure's end our DFT code searched for a lower electronic state, with the net spin free. The atoms were held in that search, so it can miss a state that is lower only once they have moved. For the states that count it found none more than 0.03 eV lower.", "Last, this hybrid relaxed the defect straight from each supplied structure. At +3, +2, +1, 0, −1 and −2 that gave the state that counts, whose gain on relaxing is from there.", "With r²SCAN, VASP also relaxed the states that are stable or nearly so in a larger supercell, of 240 atoms whose images lie 14.4 Å apart, and corrected them likewise. That changed their energies by 0.00 eV at +3, +0.06 eV at +2, −0.22 eV at +1, −0.32 eV at 0, −0.40 eV at −1 and −0.51 eV at −2. One more state was run in that cell, but at a charge of −3, not every run there finished and came to rest, so its energy is less sure. DD-RSH-CAM wasn't run in that cell, and its energies at those charges are given the same changes. A still larger cell might move a level by up to as much again, either way. Any other charge takes the change of the nearest one that was repeated.", "As the Fermi level rises through the gap, the defect's charge seems to go from +3 to +2, then +1, then 0, then −1, then −2, then −3. (+3/+2) isn't settled, and came out 0.99 eV above the valence-band top and 4.91 eV below the conduction-band bottom. (+2/+1) lies 1.21 eV above the valence-band top and 4.69 eV below the conduction-band bottom. (+1/0) lies 4.55 eV above the valence-band top and 1.34 eV below the conduction-band bottom. (0/−1) isn't settled, and came out 4.84 eV above the valence-band top and 1.06 eV below the conduction-band bottom. (−1/−2) isn't settled, and came out 5.67 eV above the valence-band top and 0.22 eV below the conduction-band bottom. (−2/−3) isn't settled, and came out 5.67 eV above the valence-band top and 0.22 eV below the conduction-band bottom.", "Counting from the valence-band top, the study from r²SCAN's energies, in HSE06's gap of 5.1 eV, has (+3/+2) at 0.55 eV; (+2/+1) at 0.80 eV; (+1/0) at 3.90 eV; (0/−1) at 4.34 eV; (−1/−3) at 5.07 eV. That puts (+3/+2) 4.54 eV, (+2/+1) 4.28 eV, (+1/0) 1.18 eV, (0/−1) 0.75 eV and (−1/−3) 0.02 eV below HSE06's conduction-band bottom. Not all of that study's levels are settled.", "At a charge of +1, it has 5 N at 2.43 to 2.88 Å, and one B atom has moved 3.7 Å away from it. At a charge of +2, with one unpaired electron and 69% of the atoms' spin on one N, it has 5 N at 2.36 to 2.87 Å, and one B atom has moved 3.7 Å away from it. At a charge of 0, with one unpaired electron, it has 5 N at 2.40 to 2.87 Å, and one B atom has moved 3.7 Å away from it. At a charge of +3, with two unpaired electrons and 70% of the atoms' spin on two N, it has 5 N at 2.38 to 2.87 Å, and one B atom has moved 3.7 Å away from it. At a charge of −1, it has 5 N at 2.38 to 2.84 Å, and one B atom has moved 3.8 Å away from it.", "The defect's own relaxation in DD-RSH-CAM gained 0.26 eV at +3, 0.04 eV at +2, 0.03 eV at +1, 0.03 eV at 0, 0.04 eV at −1, 0.04 eV at −2 and 0.04 eV at −3.", "At a charge of 0 the defect can capture a hole from the valence-band top, which frees 4.55 eV. The atoms then move, by 1.2 amu^½ Å in mass-weighted distance, and give 1.37 eV to phonons, so the emission peaks at 3.18 eV. Of that relaxation, 0.18 eV is the correction for the cell's size, mostly for the ions' polarisation beyond it. The motion and its forces are only those within the cell. By the forces that set off that motion, the phonons' mean energy is 97 meV, and so the Huang–Rhys factor is 14. That makes the band 0.86 eV wide at half its height in the cold, and 0.88 eV at 300 K. The two states' parabolas cross 1.8 eV up, which is the classical barrier to capture without light. Any error in DD-RSH-CAM's gap passes into these energies. Stiff modes rule the phonons' mean energy, so the Huang–Rhys factor is a lower bound. This hybrid's light, as it's calculated here, wasn't checked against measurement.", "That near the conduction-band bottom, and at so high a charge, (−1/−2) and (−2/−3) may not lie in the gap at all, given the error of the correction for the cell's size. At a charge of −1 or −2 or −3 the defect has more electrons than its kind usually holds. The extra electrons may be trapped on the host's atoms beside it, and no run shows whether they would be lower if trapped far away. The study stops at a charge of +3, though the defect may have more electrons to lose. So a level may be missing where the Fermi level is low.", "The search can miss holes that are trapped on separate anions, and the hybrid was given a further start for them only where its notes say so, on one choice of atoms. So a state with several holes may lie lower than any here, by some tenths of an eV or more, which would move or add levels on the valence band's side.", "At a charge of +3, +2, +1, 0, −1, −2 and −3 it has in effect taken one B's site in the first supercell, so the atom without a site is the host's."]}, "run_times": ["HSE06 single point, with a search for lower states, in our DFT code (96 atoms): 156 s on 8 vCPUs (AMD EPYC).", "HSE06 relaxation, with a search for lower states, in our DFT code, 6 runs (96 to 97 atoms): 151 to 670 s each on 8 vCPUs (AMD EPYC, Intel Xeon).", "HSE06 band edges of the host in our DFT code (16 atoms): 18 s on 16 vCPUs (AMD EPYC).", "HSE06 relaxation of the host's own cell in our DFT code (16 atoms): 50 s on 8 vCPUs (AMD EPYC).", "HSE06 band edges of the host in our DFT code (16 atoms): 128 s on 8 vCPUs (Intel Xeon).", "DD-RSH-CAM single point, with a search for lower states, in our DFT code (96 atoms): 243 s on 8 vCPUs (AMD EPYC).", "DD-RSH-CAM relaxation, with a search for lower states, in our DFT code, 6 runs (96 to 97 atoms): 151 to 1,438 s each on 8 vCPUs (AMD EPYC, Intel Xeon).", "DD-RSH-CAM band edges of the host in our DFT code (16 atoms): 27 s on 16 vCPUs (AMD EPYC).", "DD-RSH-CAM relaxation of the host's own cell in our DFT code (16 atoms): 93 s on 8 vCPUs (AMD EPYC).", "DD-RSH-CAM band edges of the host in our DFT code (16 atoms): 83 s on 8 vCPUs (AMD EPYC).", "HSE06 relaxation, with a search for lower states, in our DFT code, 6 runs (97 atoms): 15 to 27 s each on one H100.", "HSE06 single point, with a search for lower states, in our DFT code (97 atoms): 10 s on one H100.", "DD-RSH-CAM relaxation, with a search for lower states, in our DFT code, 6 runs (97 atoms): 22 to 39 s each on one H100.", "DD-RSH-CAM single point, with a search for lower states, in our DFT code (97 atoms): 11 s on one H100.", "HSE06 single point of a reference in our DFT code (1 atoms): 30 s on 8 vCPUs (AMD EPYC).", "r²SCAN single point, with a search for lower states, in our DFT code, 7 runs (96 to 97 atoms): 30 to 132 s each on 8 vCPUs (AMD EPYC, AMD EPYC 9755, Intel Xeon).", "r²SCAN single point of a reference in our DFT code (1 atoms): 5 s on 8 vCPUs (AMD EPYC).", "G₀W₀ of the host in our DFT code (16 atoms): 20 s on 16 vCPUs (AMD EPYC).", "G₀W₀ of a doped supercell in our DFT code, 2 runs (97 atoms): 101 to 107 s each on 16 vCPUs (AMD EPYC 9755)."]}